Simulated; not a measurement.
{"formula": "CuBe2GaTe4", "space_group": "I-42m", "property": "Pockels effect", "method": {"name": "r²SCAN perturbation theory for χ⁽²⁾, the Raman tensors and the Born charges, and r²SCAN+rVV10 finite displacements for the vibrations at Γ, in a clamped cell at 0 K and at low optical frequency", "program": "The DFT code, with our own scripts for combining those by Veithen, Gonze and Ghosez's formula", "known_error": "In our tests on three crystals whose gaps in r²SCAN are under 1.5 eV, CdSe's r was 0.9 times the measured one, GaAs's 1.4 times, and CuCl's had the wrong sign."}, "notes": ["r is in Voigt's notation, with x, y and z along a, b and c. Symmetry gives the entries that aren't listed, and all change sign in the inverted crystal.", "Each largest value is over all polarisations of the light and directions of the field. The field's sense, which isn't given, is the one that makes r positive, and its parts' signs follow that.", "A field E changes the refractive index n by −n³rE/2.", "Copper's filled 3d levels lie too high in r²SCAN, which often makes the gap far too narrow, so the electrons' response may be several times too large.", "The values leave out spin–orbit coupling.", "The remaining notes are on the crystal's structure and ground state.", "r²SCAN+rVV10 puts Cu's and Ag's filled d levels too high, so such a compound's gap is typically 0.6 to 1.1 eV too narrow, and can close.", "With spin–orbit coupling a gap in r²SCAN+rVV10 is usually too narrow, so it needn't be nearer the real one than the gap without."], "values": {"largest_r_pm_per_V": 2.32, "largest_n3r_pm_per_V": 59.3, "largest_n3r_over_the_permittivity_along_the_field_pm_per_V": 5.79, "of_the_largest_r": {"light_polarised": "at θ = 56° from z and φ = 45° from x", "field": "at θ = 52° from z and φ = 45° from x", "electrons_part_pm_per_V": 2.31, "ions_part_pm_per_V": 0.02, "clamped_permittivity_along_the_field": 10.3, "vibrations_that_give_most": [{"frequency_cm-1": 415, "part_pm_per_V": -0.22, "kinetic_energy": "94% on Be"}, {"frequency_cm-1": 223, "part_pm_per_V": -0.21, "kinetic_energy": "60% on Ga and 39% on Te"}, {"frequency_cm-1": 185, "part_pm_per_V": 0.21, "kinetic_energy": "62% on Cu and 31% on Te"}]}, "r_pm_per_V": {"r63": -2.07, "r41": -1.98}, "electrons_parts_pm_per_V": {"r63": -2.0, "r41": -2.0}, "ions_parts_pm_per_V": {"r63": -0.08, "r41": 0.02}, "refractive_indices_for_light_polarised": {"across c": 2.945, "along c": 2.94}}, "structure": {"cell": {"a": 5.818, "c": 11.63}, "sites": [["Cu", "2a", 0, 0, 0], ["Be", "4d", 0, 0.5, 0.25], ["Ga", "2b", 0, 0, 0.5], ["Te", "8i", 0.2443, 0.2443, 0.1332]], "relaxed_in": "r²SCAN+rVV10", "starting_structure": "a calculated one, made by putting other elements into a structure from the Materials Project or the Crystallography Open Database and relaxing it with the learned potential PET-OMat"}, "ground_state": {"method": "r²SCAN+rVV10", "program": "dft", "energy_above_hull_meV_per_atom": 18, "magnetic_order": "none"}, "notes_on_the_results": {"notes": ["The electrons' response keeps r²SCAN's own gap, which is about 1.1 eV on its k-mesh, though a mesh can miss the band edges. The cell is clamped, as above its acoustic resonances, so the part that a piezoelectric strain adds is left out.", "The product n³r is largest for about the same light and field as r.", "The ratio of n³r to the clamped permittivity along the field is largest for about the same light and field as r."]}, "run_times": {"this_property": ["r²SCAN DFPT Raman tensors and χ⁽²⁾ with their ground state (8 atoms, 4×4×4 k-mesh, 10×10×10 k-mesh for the density and further k-points of its own for the field's response): 5.2 min on 16 vCPUs (AMD EPYC).", "r²SCAN+rVV10 finite-difference Γ-point phonons with their ground state (8 atoms, 75 k-points): 27 s on 16 vCPUs (AMD EPYC).", "r²SCAN DFPT permittivity and Born charges with their ground state (8 atoms, 75 k-points, 7×7×7 k-mesh for the density and further k-points of its own for the field's response): 2.4 min on 4 vCPUs (AMD EPYC).", "Together these used 99 vCPU-minutes."]}}